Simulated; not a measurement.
{"formula": "Nb3AlN", "space_group": "Cmcm", "property": "orbital make-up of the electronic states", "method": {"name": "r²SCAN, with Löwdin's projections of the states", "program": "our DFT code", "known_error": "In our tests on 61 crystals, our DFT code and VASP agreed within 0.05 eV on a centre and 1 point on a share nine times in ten, but another choice of orbitals often changes a share by 10 to 60% of itself, and typically moves a centre by 0.1 eV, or by 0.3 for an early metal's d and 0.7 for a metal's p."}, "notes": ["Our DFT code projects the states on free atoms' orbitals, made orthogonal by Löwdin's method, and our own script averages over energy, so counts and shares are approximate.", "A shell's centre is the mean energy of the middle 80% of its filled states, over all its element's atoms, and its marks are the means around their 10% and 90% points. Its count includes its share of the bonds, so a formally empty shell has one too.", "What a shell has below the lowest energy that is counted, as in the 2s bands of N, O and F, is left out, so its count can be short.", "Energies are from the Fermi level, and states are counted down to −12 eV. A shell may have gaps between its marks, so its centre is a mean and needn't be a level. Weight in a distant band can pull a mark far out, and the centre too.", "Densities of states are of both spins, and are converged to about 5%, except beside narrow peaks and in dips. Those at the Fermi level are averaged over about 0.1 eV, so beside a steep edge they take in its tail.", "The rest of the states lies in shells that aren't named, such as most elements' outer s, or in no orbital, as between the atoms. Most metals' empty p shells aren't projected on, so their neighbours' counts and shares take in part of that weight."], "structure": {"cell": {"a": 3.252, "b": 10.704, "c": 8.433}, "sites": [["Nb", "4c", 0, 0.0429, 0.25], ["Nb", "8f", 0, 0.3676, 0.0477], ["Al", "4c", 0, 0.7439, 0.25], ["N", "4a", 0, 0, 0]], "relaxed_in": "r²SCAN", "starting_structure": "a calculated one from the Open Quantum Materials Database"}, "values": {"filled_shells": {"Nb 4d": {"electrons_per_atom": 4.0, "centre_eV": -2.65, "lower_mark_eV": -6.2, "upper_mark_eV": -0.6}, "Al 3p": {"electrons_per_atom": 2.2, "centre_eV": -2.8, "lower_mark_eV": -5.3, "upper_mark_eV": -1.2}, "N 2p": {"electrons_per_atom": 4.0, "centre_eV": -6.04, "lower_mark_eV": -7.1, "upper_mark_eV": -4.1}}, "states_at_the_fermi_level_per_eV_per_atom": 0.49, "mean_states_per_eV_per_atom_in_ranges_from_the_fermi_level": {"−1.5 to 0 eV": 0.54, "−0.3 to 0 eV": 0.48, "0 to 0.3 eV": 0.52, "0 to 1.5 eV": 0.6}, "shares_at_the_fermi_level_percent": {"Nb 4d": 86, "Al 3p": 5, "N 2p": 4, "the rest": 4}, "states_at_the_fermi_level_per_eV_per_atom_of_its_element": {"Nb 4d": 0.7, "Al 3p": 0.12, "N 2p": 0.1}}, "ground_state": {"method": "r²SCAN", "program": "our DFT code", "energy_above_hull_meV_per_atom": 49, "magnetic_order": "none"}, "notes_on_the_results": {"notes": ["Within 1.5 eV of the Fermi level the density of states, per eV and atom and averaged over about 0.1 eV, is highest (0.81) at +1.05 eV. Within 1.5 eV of the Fermi level it is lowest (0.42) at +0.40 eV."]}, "run_times": {"this_property": ["Our DFT code, r²SCAN single point with density of states (10 atoms, 605 k-points, 3,528-point k-mesh for the density of states): 30 s on 16 vCPUs (AMD EPYC)."]}}